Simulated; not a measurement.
{"formula": "TbNiGa4", "space_group": "Cmcm", "property": "relaxed structure and formation energy", "method": {"name": "r²SCAN", "program": "our DFT code", "known_error": "On compounds of trivalent lanthanides with 4f in the core in our tests, it missed measured volumes by 1.5% and five formation enthalpies by 0.1 eV per atom on average. Its competing phases and elements may have used one too. Put on one zero, their energies agreed within 0.13 meV per atom in nine of ten, but about one magnetic run in fifty ended in another state."}, "notes": ["A learned potential took the relaxation's first steps, and DFT finished it. No distortion of lower symmetry was looked for, except any that an order of spins or orbitals brings, so the crystal may be unstable against one.", "The hull is built from a list of measured and predicted phases of these elements, in the same method. Most of those were relaxed by a learned potential and then loosely by DFT, which in a few left the potential's cell as it was.", "The states at the Fermi level are averaged over about 0.1 eV.", "A label such as Ga1 counts that element's sites, in the structure's order.", "Our list of phases has no other structure of this formula, so none was compared.", "Tb is calculated as trivalent, with its 4f electrons held in the core, so their moment and levels are left out. Its PAW file is pslibrary's, regenerated with an added f projector that was set by agreement with VASP.", "Holding 4f in the core leaves false steps in formation energy from one lanthanide to the next. The energy above the hull mostly cancels these steps. A frozen 4f shell overstates the lanthanides' contraction. In our r²SCAN tests against measured cells, insulators' volumes were typically 2% too large with Pr or Nd and 1 to 2% too small with Dy to Tm, against 0.5% too large with Y, La or Lu."], "values": {"formation_energy_eV_per_atom": -0.578, "energy_above_hull_meV_per_atom": 4, "band_gap_eV": 0.0, "states_at_fermi_level_per_eV_per_atom": 0.3, "unenhanced_sommerfeld_coefficient_mJ_per_K2_per_mol_of_atoms": 0.7, "density_g_per_cm3": 8.18, "volume_Å3_per_atom": 16.8, "magnetic_order_without_4f_moments": "none", "dimensions_of_bonding": 3, "is_polar": false, "nearest_neighbours_Å": {"Ni–Ga": 2.31, "Ga–Ga": 2.58, "Tb–Ga": 2.89}, "neighbours": {"Tb": "13 Ga at 2.89 to 3.34 Å and 2 Ni at 3.14 Å", "Ni": "7 Ga (1 at 2.31, 2 at 2.39 and 4 at 2.47 Å) and 2 Tb at 3.14 Å", "Ga1": "8 Ga (4 at 2.83, 2 at 2.86 and 2 at 3.26 Å) and 4 Tb at 3.16 Å [cuboctahedron]", "Ga2": "1 Ni at 2.31 Å, 8 Ga (4 at 2.83 and 4 at 2.97 Å) and 3 Tb (1 at 2.89 and 2 at 3.34 Å) [distorted cuboctahedron]", "Ga3": "3 Ni (1 at 2.39 and 2 at 2.47 Å), 6 Ga at 2.58 to 2.97 Å and 3 Tb (2 at 3.02 and 1 at 3.24 Å)"}, "shortest_distances_of_other_pairs_Å": {"Ni–Ni": 3.92}, "lowest_mixture_of_other_formulas": [{"formula": "Tb3NiGa10", "space_group": "Pmmm", "share_of_atoms": 0.467, "formation_energy_eV_per_atom": -0.607, "structure_is_by_analogy": true}, {"formula": "Ni2Ga3", "space_group": "P-3m1", "share_of_atoms": 0.333, "formation_energy_eV_per_atom": -0.426, "structure_is_from": "the Materials Project"}, {"formula": "TbGa2", "space_group": "P6/mmm", "share_of_atoms": 0.2, "formation_energy_eV_per_atom": -0.785, "structure_is_from": "the Materials Project"}], "energy_above_that_mixture_meV_per_atom": 4}, "structure": {"cell": {"a": 4.066, "b": 15.205, "c": 6.522}, "sites": [["Tb", "4c", 0, 0.3819, 0.25], ["Ni", "4c", 0, 0.7241, 0.25], ["Ga", "4a", 0, 0, 0], ["Ga", "4c", 0, 0.572, 0.25], ["Ga", "8f", 0, 0.1866, 0.0522]], "relaxed_in": "r²SCAN", "before_relaxation": {"source": "a calculated one from the Materials Project", "space_group": "Cmcm", "cell": {"a": 4.142, "b": 15.26, "c": 6.551}, "sites": [["Tb", "4c", 0, 0.3816, 0.25], ["Ni", "4c", 0, 0.725, 0.25], ["Ga", "4a", 0, 0, 0], ["Ga", "4c", 0, 0.5718, 0.25], ["Ga", "8f", 0, 0.1853, 0.0515]]}}, "notes_on_the_results": {"notes": ["The formation energy is relative to hcp Tb (taken without spin, though weak 5d moments would lower it by about 20 meV per atom), ferromagnetic fcc Ni and α-Ga.", "The relaxed crystal is itself among the listed phases, one from the Materials Project, and the Materials Project or the COD lists a sample in its space group.", "No lower state came from starting with parallel or opposed spins."]}, "run_times": {"relaxation_and_ground_state": ["The learned potential PET-OMat, first guess at the structure, which DFT may not use (12 atoms): 8 s on 4 vCPUs (Intel Xeon).", "Our DFT code, r²SCAN single point, 8 runs (12 atoms): from 15 s (162 k-points, light settings) to 44 s (162 k-points, spin-polarised, light settings) on 4 vCPUs (AMD EPYC), summing to 3.2 min.", "Our DFT code, r²SCAN single point, 5 runs: from 11 s (12 atoms, 480 k-points) to 42 s (24 atoms, 96 k-points, spin-polarised, light settings) on 16 vCPUs (AMD EPYC), summing to 2.1 min.", "Our DFT code, r²SCAN relaxation, 2 runs (12 atoms): 10 s (200 k-points, 6 steps) and 15 s (480 k-points, 3 steps) on 16 vCPUs (AMD EPYC).", "Our DFT code, r²SCAN single point with band energies (12 atoms, 240 k-points, bands at 217 k-points): 15 s on 16 vCPUs (AMD EPYC).", "Together these used 57 vCPU-minutes."]}}